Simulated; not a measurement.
{"formula": "VCrRh2", "space_group": "P4/mmm", "property": "Bader charges", "method": {"name": "r²SCAN, with Bader's analysis of the density", "program": "our DFT code", "known_error": "In our tests on over 100 crystals, our DFT code's and VASP's mean charges of an element differed by 0.01 e in the median, and by about 0.3 e at most, in perchlorates, where our DFT code's match a calculation with all the electrons."}, "notes": ["A Bader charge is not an oxidation state: in a salt it's usually smaller, and in an alloy it also counts how the atoms share the space.", "Our own script averages the atoms' charges, and gives any maximum of the density on a bond between two like atoms of a non-metal or metalloid to those atoms.", "Electrons between the atoms, as in an electride, count as an atom's unless the density has a maximum there.", "The remaining notes are on the crystal's structure and ground state.", "r²SCAN puts the magnetic metals Cr, Fe and Co too low in energy beside many of their compounds, so one that has been made can seem unstable, most of all where that element is among its competing phases.", "r²SCAN can give a metal moments that are too large, or that the real one lacks, and can choose the wrong order."], "values": {"mean_charges_e": {"V": 1.11, "Cr": 0.78, "Rh": -0.94}, "mean_basin_volumes_Å3": {"V": 9.8, "Cr": 10.3, "Rh": 16.9}}, "structure": {"cell": {"a": 3.875, "c": 3.584}, "sites": [["V", "1a", 0, 0, 0], ["Cr", "1c", 0.5, 0.5, 0], ["Rh", "2e", 0, 0.5, 0.5]], "relaxed_in": "r²SCAN", "starting_structure": "a calculated one from the Alexandria database"}, "ground_state": {"method": "r²SCAN", "program": "our DFT code", "energy_above_hull_meV_per_atom": 47, "magnetic_order": "antiferromagnetic"}, "run_times": {"this_property": ["Our DFT code, r²SCAN single point with Bader charges (8 atoms, 10×10×10 k-mesh, spin-polarised): 2.0 min on 4 vCPUs (Intel Xeon)."]}}